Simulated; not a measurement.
{"formula": "Sn2TeSe6", "space_group": "C2/m", "property": "point defect", "of": {"defect": "Te vacancy"}, "method": {"name": "HSE06 supercell at one k-point, with the atoms held where r²SCAN+rVV10 left them after a search in PBEsol, and corrected for its size", "program": "VASP 6.6.1, with our DFT code for the band gap and the permittivities, our DFT code for the step to the valence-band top, and pydefect 0.10.1 for the correction", "known_error": "This sort of defect wasn't checked systematically, but donors' levels deeper than 0.1 eV were 0.3 eV from measured ones on average, and anion vacancies' 0.5 eV. Any check of this hybrid's levels against measurement, here or in the notes, used r²SCAN's step from the supercell's highest filled level to the valence-band top. None was repeated with the hybrid's own step, which is used here. That step is calculated in our DFT code, and is taken to be the same in VASP."}, "notes": ["Charges from +2 to −4 were calculated, in a supercell of 54 atoms whose images lie 11.6 Å apart. There, at one mean-value k-point, away from Γ, VASP relaxed 49 defect structures with PBEsol, and then, with r²SCAN+rVV10, the best at each charge that the defect held. A relaxation stops, often at its first step in the second functional, once it is predicted to gain under 4 meV more in the first or 8 meV in the second, and that gain is counted. One that runs out of steps may have up to 50 meV left. The size correction (after Kumagai and Oba) uses a static permittivity of 9 to 66 by axis."], "caution": "Some of these results are doubtful; see the notes after them.", "values": {"host_band_gap_eV": 0.59, "stable_charges": [0], "transition_levels": []}, "structure": {"cell": {"a": 16.674, "b": 3.864, "c": 7.734, "beta": 103.06}, "sites": [["Sn", "4i", 0.3327, 0, 0.6649], ["Te", "2a", 0, 0, 0], ["Se", "4i", 0.1725, 0, 0.0898], ["Se", "4i", 0.166, 0, 0.5824], ["Se", "4i", 0.5002, 0, 0.7376]], "relaxed_in": "r²SCAN+rVV10", "starting_structure": "a calculated one from the Alexandria database"}, "ground_state": {"method": "r²SCAN+rVV10", "program": "our DFT code", "energy_above_hull_meV_per_atom": 8, "magnetic_order": "none"}, "notes_on_the_results": {"notes": ["VASP then ran HSE06 on four of the defect's structures and on the perfect cell, with the atoms held. Those are the states that were stable in r²SCAN or might become so, and the hybrid hasn't tested any other charge. The valence-band top is the perfect cell's highest level, moved by HSE06's own step from its k-point to the true top, and the gap of 0.6 eV is HSE06's by our DFT code. These values leave out spin–orbit coupling, which hardly changes the ground state's gap. The step from the perfect cell's highest filled level to the valence-band top is 0.41 eV, by two HSE06 runs in our DFT code on r²SCAN+rVV10's structures: the perfect supercell at its one k-point, and the crystal's own cell on a k-mesh. Having only one k-point shifts that level, usually downwards through the exact exchange, and counting the step from it cancels that error.", "A hybrid can put a charge's structures and spins in another order than r²SCAN+rVV10 does, and tends to favour bonds between anions. So any other one that r²SCAN+rVV10 had relaxed was to be repeated too, if by r²SCAN+rVV10's differences of energy it would come within 0.2 eV of being stable in HSE06, within 0.5 eV at a charge that HSE06 hadn't yet run, or within 0.8 eV where it has more such bonds than r²SCAN+rVV10's choice. None came so near.", "The defect is neutral at every Fermi level, with no level found in the gap. No positive state was found to be stable in the gap (though the crossing (+2/0) lies only 0.02 eV inside the valence band). No negative state was found to be stable in the gap (though the crossing (0/−2) lies only 0.24 eV inside the conduction band).", "Counting from the valence-band top, the study from r²SCAN+rVV10's energies, in the same gap, has no level in the gap.", "At a charge of 0, one Se atom nearby moves 2.5 Å, into the empty site, and then has 4 Se at 2.60 to 2.75 Å.", "At a charge of −2 or above, the vacancy's holes can bond the anions around it in many ways. So further starting structures brought those anions together, or moved one towards the empty site. The most promising new structures, if any, were also relaxed in r²SCAN+rVV10, and count where it finds them clearly lower. A still lower one isn't ruled out. Not every starting structure settled in the search for a distortion that traps a hole at a charge of −2, so a lower state at a charge of −1 may have been missed.", "At a charge of 0 it has in effect become Se on Te's site beside a vacancy of Se. No barrier to that change was calculated, so a plain vacancy may persist, with other levels. Only the nearest neighbours are listed, so longer bonds may be left out.", "The remaining notes are on the crystal's structure and ground state.", "In r²SCAN+rVV10, a gap as narrow as this crystal's is often half the real one, or less."]}, "run_times": {"this_property": ["Our DFT code, r²SCAN single point, 2 runs (9 atoms): 8 s (36 k-points) and 15 s (160 k-points) on 4 vCPUs (AMD EPYC).", "Our DFT code, r²SCAN single point with band energies (9 atoms, 96 k-points, bands at 170 k-points): 19 s on 16 vCPUs (AMD EPYC).", "Our DFT code, r²SCAN single point with band energies (9 atoms, 96 k-points, bands at 53 k-points): 19 s on 4 vCPUs (AMD EPYC).", "Our DFT code, HSE06 single point with band energies (9 atoms, 80 k-points, bands at 6 k-points): 4.0 min on 16 vCPUs (Intel Xeon).", "Our DFT code, r²SCAN single point with band energies (9 atoms, 96 k-points, bands at 4 k-points): 20 s on 4 vCPUs (Intel Xeon).", "Our DFT code, r²SCAN DFPT Γ-point phonons, permittivity and Born charges with their ground state (9 atoms, 96 k-points, 288-point k-mesh for the density and further k-points of its own for the field's response): 4.3 min on 16 vCPUs (Intel Xeon).", "pydefect, finite-size charge corrections, 48 runs: 2 to 7 s each on 4 vCPUs, summing to 2.3 min.", "Our DFT code, HSE06 single point of the perfect supercell for the step to the valence-band top (54 atoms, 1 k-point): 12 s on 16 vCPUs (Intel Xeon).", "Our DFT code, HSE06 single point with band edges for the step to the valence-band top (9 atoms, 84 k-points): 11 s on 16 vCPUs (Intel Xeon).", "Its runs, timed or not, include those on the perfect crystal, and the semilocal search for the defect's structures."]}}